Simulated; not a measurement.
{"series": "Ions by the loss of H from SiH₄₋ₙ(OEt)ₙ, in the gas", "what_changes": "the number of H ligands that OEt replaces, n", "about": "These values are gathered from the members' own records, and the series may have further members that aren't given here. A pair of members is compared in the methods that have both. The methods disagree on it if two put it in opposite orders, each by more than any stated margin, and it's otherwise too close to tell if one is within that margin. Signs are counted likewise. A percentage is null where the mean size is within the margin. Agreement between methods doesn't show that they're right.", "quantities": [{"quantity": "the threshold at 0 K of dissociative attachment, with the electron on what is lost, in eV", "methods_and_checks": ["A threshold is the least energy that an electron has to bring for the parts at rest, with no barrier or resonance calculated, and a negative one means that the step gives out energy. Single points in PySCF, in a triple-zeta basis with diffuse functions (quadruple zeta for CCSD(T)), on ωB97X-D3(BJ) structures, with a shared spin–orbit shift and, unless the value is vertical, zero-point energy. A member may never have been made. Each ion has the lowest form that any start reached. Other isomers weren't searched for, and may lie lower. Thresholds of attachment aren't checked against measurements."], "members": [{"member": "e⁻ + SiH4 → SiH3 + H⁻", "ωB97M-V": 3.16, "PBE0-D3(BJ)": 3.12, "r²SCAN-D4": 3.03, "B2GP-PLYP-D3(BJ)": 3.31, "CCSD(T)": 3.17}, {"member": "e⁻ + SiH3(OEt) → SiH2(OEt) + H⁻", "ωB97M-V": 3.18, "PBE0-D3(BJ)": 3.13, "r²SCAN-D4": 3.04, "B2GP-PLYP-D3(BJ)": 3.33, "CCSD(T)": 3.22}, {"member": "e⁻ + SiH2(OEt)2 → SiH(OEt)2 + H⁻", "ωB97M-V": 3.31, "PBE0-D3(BJ)": 3.24, "r²SCAN-D4": 3.14, "B2GP-PLYP-D3(BJ)": 3.44, "CCSD(T)": 3.35}, {"member": "e⁻ + SiH(OEt)3 → Si(OEt)3 + H⁻", "ωB97M-V": 3.42, "PBE0-D3(BJ)": 3.33, "r²SCAN-D4": 3.22, "B2GP-PLYP-D3(BJ)": 3.54}], "agreement": {"margin": 0.05, "all methods": {"on_each_member's_sign": {"agree": 4, "disagree": 0}, "on_each_pair's_order": {"agree": 5, "disagree": 0, "too_close_to_tell": 1}}, "PBE0-D3(BJ) against ωB97M-V": {"on_each_member's_sign": {"agree": 4, "disagree": 0}, "on_each_pair's_order": {"agree": 5, "disagree": 0, "too_close_to_tell": 1}, "mean_difference": -0.0625, "mean_absolute_difference_as_percent_of_the_mean_size": 1.9, "mean_absolute_difference_in_changes_between_members_as_percent_of_their_mean_size": 18.7}, "r²SCAN-D4 against ωB97M-V": {"on_each_member's_sign": {"agree": 4, "disagree": 0}, "on_each_pair's_order": {"agree": 5, "disagree": 0, "too_close_to_tell": 1}, "mean_difference": -0.16, "mean_absolute_difference_as_percent_of_the_mean_size": 4.9, "mean_absolute_difference_in_changes_between_members_as_percent_of_their_mean_size": 26.4}, "B2GP-PLYP-D3(BJ) against ωB97M-V": {"on_each_member's_sign": {"agree": 4, "disagree": 0}, "on_each_pair's_order": {"agree": 5, "disagree": 0, "too_close_to_tell": 1}, "mean_difference": 0.137, "mean_absolute_difference_as_percent_of_the_mean_size": 4.2, "mean_absolute_difference_in_changes_between_members_as_percent_of_their_mean_size": 12.1}, "CCSD(T) against ωB97M-V": {"on_each_member's_sign": {"agree": 3, "disagree": 0}, "on_each_pair's_order": {"agree": 2, "disagree": 0, "too_close_to_tell": 1}, "mean_difference": 0.03, "mean_absolute_difference_as_percent_of_the_mean_size": 0.9, "mean_absolute_difference_in_changes_between_members_as_percent_of_their_mean_size": 20.0}}}, {"quantity": "the threshold at 0 K of dissociative ionisation, in eV", "methods_and_checks": ["A threshold is the least energy that an electron has to bring for the parts at rest, with no barrier or resonance calculated, and a negative one means that the step gives out energy. Single points in PySCF, in a triple-zeta basis with diffuse functions (quadruple zeta for CCSD(T)), on ωB97X-D3(BJ) structures, with a shared spin–orbit shift and, unless the value is vertical, zero-point energy. A member may never have been made. Each ion has the lowest form that any start reached. Other isomers weren't searched for, and may lie lower. The check that follows covers only the members that are marked as within it. On 16 measured thresholds of dissociative ionisation (of halomethanes, three hydrides and three carbonyls), ωB97M-V is off by a mean of 0.25 eV (2.1%), which passes the limit of 3% that was set beforehand, as do its trends."], "members": [{"member": "e⁻ + SiH4 → SiH3⁺ + H + 2 e⁻", "ωB97M-V": 11.89, "PBE0-D3(BJ)": 11.93, "r²SCAN-D4": 12.05, "B2GP-PLYP-D3(BJ)": 11.83, "CCSD(T)": 11.99}, {"member": "e⁻ + SiH3(OEt) → SiH2(OEt)⁺ + H + 2 e⁻", "ωB97M-V": 10.72, "PBE0-D3(BJ)": 10.7, "r²SCAN-D4": 10.76, "B2GP-PLYP-D3(BJ)": 10.66, "CCSD(T)": 10.81}, {"member": "e⁻ + SiH2(OEt)2 → SiH(OEt)2⁺ + H + 2 e⁻", "ωB97M-V": 10.11, "PBE0-D3(BJ)": 10.06, "r²SCAN-D4": 10.11, "B2GP-PLYP-D3(BJ)": 10.04, "CCSD(T)": 10.21}, {"member": "e⁻ + SiH(OEt)3 → Si(OEt)3⁺ + H + 2 e⁻", "ωB97M-V": 9.86, "PBE0-D3(BJ)": 9.8, "r²SCAN-D4": 9.81, "B2GP-PLYP-D3(BJ)": 9.76}], "agreement": {"margin": 0.05, "all methods": {"on_each_member's_sign": {"agree": 4, "disagree": 0}, "on_each_pair's_order": {"agree": 6, "disagree": 0}}, "PBE0-D3(BJ) against ωB97M-V": {"on_each_member's_sign": {"agree": 4, "disagree": 0}, "on_each_pair's_order": {"agree": 6, "disagree": 0}, "mean_difference": -0.0225, "mean_absolute_difference_as_percent_of_the_mean_size": 0.4, "mean_absolute_difference_in_changes_between_members_as_percent_of_their_mean_size": 4.9}, "r²SCAN-D4 against ωB97M-V": {"on_each_member's_sign": {"agree": 4, "disagree": 0}, "on_each_pair's_order": {"agree": 6, "disagree": 0}, "mean_difference": 0.0375, "mean_absolute_difference_as_percent_of_the_mean_size": 0.6, "mean_absolute_difference_in_changes_between_members_as_percent_of_their_mean_size": 10.0}, "B2GP-PLYP-D3(BJ) against ωB97M-V": {"on_each_member's_sign": {"agree": 4, "disagree": 0}, "on_each_pair's_order": {"agree": 6, "disagree": 0}, "mean_difference": -0.0725, "mean_absolute_difference_as_percent_of_the_mean_size": 0.7, "mean_absolute_difference_in_changes_between_members_as_percent_of_their_mean_size": 1.9}, "CCSD(T) against ωB97M-V": {"on_each_member's_sign": {"agree": 3, "disagree": 0}, "on_each_pair's_order": {"agree": 3, "disagree": 0}, "mean_difference": 0.0967, "mean_absolute_difference_as_percent_of_the_mean_size": 0.9, "mean_absolute_difference_in_changes_between_members_as_percent_of_their_mean_size": 0.6}}}, {"quantity": "the threshold at 0 K of dissociative attachment, with the electron on what remains, in eV", "methods_and_checks": ["A threshold is the least energy that an electron has to bring for the parts at rest, with no barrier or resonance calculated, and a negative one means that the step gives out energy. Single points in PySCF, in a triple-zeta basis with diffuse functions (quadruple zeta for CCSD(T)), on ωB97X-D3(BJ) structures, with a shared spin–orbit shift and, unless the value is vertical, zero-point energy. A member may never have been made. Each ion has the lowest form that any start reached. Other isomers weren't searched for, and may lie lower. Thresholds of attachment aren't checked against measurements."], "members": [{"member": "e⁻ + SiH4 → SiH3⁻ + H", "ωB97M-V": 2.47, "PBE0-D3(BJ)": 2.39, "r²SCAN-D4": 2.44, "B2GP-PLYP-D3(BJ)": 2.57, "CCSD(T)": 2.52}, {"member": "e⁻ + SiH3(OEt) → SiH2(OEt)⁻ + H", "ωB97M-V": 2.55, "PBE0-D3(BJ)": 2.5, "r²SCAN-D4": 2.56, "B2GP-PLYP-D3(BJ)": 2.66, "CCSD(T)": 2.61}, {"member": "e⁻ + SiH2(OEt)2 → SiH(OEt)2⁻ + H", "ωB97M-V": 2.66, "PBE0-D3(BJ)": 2.62, "r²SCAN-D4": 2.68, "B2GP-PLYP-D3(BJ)": 2.76, "CCSD(T)": 2.72}, {"member": "e⁻ + SiH(OEt)3 → Si(OEt)3⁻ + H", "ωB97M-V": 2.59, "PBE0-D3(BJ)": 2.57, "r²SCAN-D4": 2.63, "B2GP-PLYP-D3(BJ)": 2.7}], "agreement": {"margin": 0.05, "all methods": {"on_each_member's_sign": {"agree": 4, "disagree": 0}, "on_each_pair's_order": {"agree": 4, "disagree": 0, "too_close_to_tell": 2}}, "PBE0-D3(BJ) against ωB97M-V": {"on_each_member's_sign": {"agree": 4, "disagree": 0}, "on_each_pair's_order": {"agree": 4, "disagree": 0, "too_close_to_tell": 2}, "mean_difference": -0.0475, "mean_absolute_difference_as_percent_of_the_mean_size": 1.9, "mean_absolute_difference_in_changes_between_members_as_percent_of_their_mean_size": 31.1}, "r²SCAN-D4 against ωB97M-V": {"on_each_member's_sign": {"agree": 4, "disagree": 0}, "on_each_pair's_order": {"agree": 4, "disagree": 0, "too_close_to_tell": 2}, "mean_difference": 0.01, "mean_absolute_difference_as_percent_of_the_mean_size": 1.0, "mean_absolute_difference_in_changes_between_members_as_percent_of_their_mean_size": 36.1}, "B2GP-PLYP-D3(BJ) against ωB97M-V": {"on_each_member's_sign": {"agree": 4, "disagree": 0}, "on_each_pair's_order": {"agree": 5, "disagree": 0, "too_close_to_tell": 1}, "mean_difference": 0.105, "mean_absolute_difference_as_percent_of_the_mean_size": 4.1, "mean_absolute_difference_in_changes_between_members_as_percent_of_their_mean_size": 6.6}, "CCSD(T) against ωB97M-V": {"on_each_member's_sign": {"agree": 3, "disagree": 0}, "on_each_pair's_order": {"agree": 3, "disagree": 0}, "mean_difference": 0.0567, "mean_absolute_difference_as_percent_of_the_mean_size": 2.2, "mean_absolute_difference_in_changes_between_members_as_percent_of_their_mean_size": 5.3}}}]}